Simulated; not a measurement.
{"formula": "BaAgSF", "space_group": "P4/nmm", "property": "surface energy and band edges", "of": {"face": "(1 0 1)", "termination": "Ba, with AgF at 0.64 Å beneath it as cut"}, "method": {"name": "r²SCAN on a slab, with HSE06 for the band edges that are marked so", "program": "dft", "known_error": "In our tests on ten faces, ionisation energies were on average 0.4 eV off in HSE06 and 0.8 in r²SCAN, and up to 1.1 and 1.7 too low (MgO), and seven faces' affinities 0.3 and 0.4 eV off on average, and up to 0.9 and 1.2; the surface energy is untested."}, "notes": ["The band edges are the crystal's own, and leave out the face's states in the gap.", "The cut breaks 9.2 Ba–S (3.35 Å), 4.6 Ag–S (2.69 Å) and 4.6 Ba–F (2.63 Å) bonds per nm², besides 4.6 Ag–Ag (3.00 Å) contacts, for the two new faces together.", "The slab is bare and stoichiometric. A learned potential (PET-OMat) chose its cut and starting positions, from which r²SCAN relaxed it, with its middle held. A reconstruction may have been missed.", "The remaining notes are on the crystal's structure and ground state.", "r²SCAN puts Cu's and Ag's filled d levels too high, so such a compound's gap is typically 0.6 to 1.1 eV too narrow, and can close."], "values": {"surface_energy_J_per_m2": 0.65, "ionisation_energy_eV": 3.08, "electron_affinity_eV": 1.18, "ionisation_energy_hse06_eV": 3.46, "electron_affinity_hse06_eV": 0.94, "gap_at_face_eV": 1.73, "filled_surface_states_above_valence_top_eV": 0.18, "tensile_surface_stress_averaged_over_directions_N_per_m": -0.1, "outer_atoms_move_out_from_slab_middle_A": {"Ba": -0.17}}, "structure": {"origin_choice": 2, "cell": {"a": 4.245, "c": 9.37}, "sites": [["Ag", "2a", 0.75, 0.25, 0], ["Ba", "2c", 0.25, 0.25, 0.3339], ["S", "2c", 0.25, 0.25, 0.8239], ["F", "2b", 0.75, 0.25, 0.5]], "relaxed_in": "r²SCAN", "starting_structure": "a calculated one from the Materials Project", "slab": {"atoms": 40, "thickness_A": 19.3, "surface_cell": {"a": 4.24, "b": 10.29, "gamma": 90.0}}}, "ground_state": {"method": "r²SCAN", "program": "dft", "energy_above_hull_meV_per_atom": 0, "magnetic_order": "none"}, "notes_on_the_results": {"notes": ["Another cut of this face gives 0.61 J/m²."]}, "run_times": {"this_property": ["The learned potential PET-OMat, first guess at the structure, which DFT may not use (8 atoms): 9 s on 4 vCPUs (Intel Xeon).", "The learned potential PET-OMat, screening and relaxations of candidate slabs, 3 runs (at most 128 atoms): from 82 s (1 face) to 4.6 min (12 faces) on 16 vCPUs (AMD EPYC), summing to 7.3 min.", "r²SCAN relaxation in a fixed cell, 8 runs (8 k-points, cell with vacuum): from 18 s (24 atoms, 6 steps) to 42 s (48 atoms, 5 steps) on 16 vCPUs (AMD EPYC), summing to 3.4 min.", "r²SCAN single point, 5 runs (cell with vacuum): from 14 s (40 atoms, 15 k-points) to 30 s (48 atoms, 10 k-points) on 16 vCPUs (AMD EPYC), summing to 1.7 min.", "r²SCAN single point, 10 runs: from 7 s (8 atoms, 80 k-points) to 47 s (24 atoms, 10 k-points, cell with vacuum) on 4 vCPUs (AMD EPYC), summing to 4.0 min.", "r²SCAN single point with band energies, 4 runs (bands at 21 k-points, cell with vacuum): from 28 s (40 atoms, 15 k-points) to 53 s (48 atoms, 10 k-points) on 16 vCPUs (AMD EPYC), summing to 2.6 min.", "r²SCAN single point with band energies, 2 runs (8 atoms, bands at 1 k-point): 5 s (75 k-points) and 6 s (64 k-points) on 4 vCPUs (AMD EPYC).", "HSE06 single point, 5 runs: from 13 s (8 atoms, 64 k-points) to 41 s (24 atoms, 6 k-points, cell with vacuum) on 16 vCPUs (AMD EPYC), summing to 2.7 min.", "Together these used 5.0 vCPU-hours.", "These runs were for 4 cuts of its faces together."]}}